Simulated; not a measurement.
{"formula": "InVTe2O8", "space_group": "P2_1/c", "property": "spin–orbit splittings at the band edges", "method": {"name": "r²SCAN with spin–orbit coupling", "program": "dft", "known_error": "In our tests on 11 semiconductors with no atom heavier than tellurium, r²SCAN's split-off energies were typically 5% under the measured ones (in Carrier and Wei, arXiv:cond-mat/0403409), while its gaps are usually too narrow, and its spin splittings have had only one test against measurement (Sakano et al., arXiv:1205.3005)."}, "notes": ["The bands, and so the gap, were made self-consistent with spin–orbit coupling, with no atom moved.", "The crystal has an inversion, which with time reversal keeps every level twofold, so no band's spins are split.", "Coordinates of k are in the reciprocal axes of the conventional cell.", "The remaining notes are on the crystal's structure and ground state.", "In our tests on thirteen oxides of pentavalent V, the gap in r²SCAN was from 13% narrower than the measured one to 30% wider, and more often wider."], "structure": {"cell": {"a": 7.831, "b": 5.122, "c": 17.894, "beta": 112.01}, "sites": [["In", "4e", 0.0231, 0.2216, 0.1748], ["V", "4e", 0.2879, 0.2029, 0.4265], ["Te", "4e", 0.2049, 0.6505, 0.0669], ["Te", "4e", 0.3525, 0.7359, 0.2796], ["O", "4e", 0.0323, 0.1096, 0.5678], ["O", "4e", 0.0985, 0.1075, 0.904], ["O", "4e", 0.1173, 0.5639, 0.2516], ["O", "4e", 0.2426, 0.5687, 0.8597], ["O", "4e", 0.274, 0.0302, 0.2143], ["O", "4e", 0.3443, 0.0845, 0.5284], ["O", "4e", 0.3592, 0.5587, 0.176], ["O", "4e", 0.4524, 0.1257, 0.9169]], "relaxed_in": "r²SCAN+rVV10", "starting_structure": "a measured one from the Crystallography Open Database"}, "values": {"r²SCAN_gap_without_the_coupling_eV": 3.09, "r²SCAN_gap_with_the_coupling_eV": 3.08, "valence_top_at": "near k = (0.42, 0, −0.42)", "conduction_bottom_at": "zone-boundary point k = (0.5, 0, 0)", "valence_spin_splitting_meV": 0, "valence_spin_splitting_coefficient_α_eV_Å": 0, "conduction_spin_splitting_meV": 0, "conduction_spin_splitting_coefficient_α_eV_Å": 0}, "ground_state": {"method": "r²SCAN+rVV10", "program": "dft", "energy_above_hull_meV_per_atom": 0, "magnetic_order": "none"}, "notes_on_the_results": {"notes": ["Without the coupling, neither edge is a threefold level that lies clear of the other bands, so no split-off energy is given."]}, "run_times": {"this_property": ["r²SCAN single point (48 atoms, 18 k-points): 27 s on 4 vCPUs (Intel Xeon 6975P-C).", "r²SCAN single point (48 atoms, 60 k-points): 14 s on 16 vCPUs (AMD EPYC).", "r²SCAN single point with band energies (48 atoms, 18 k-points, bands at 42 k-points): 22 s on 16 vCPUs (AMD EPYC).", "r²SCAN single point with band energies, 2 runs (48 atoms, 18 k-points): 59 s (bands at 33 k-points) and 92 s (bands at 44 k-points) on 4 vCPUs (Intel Xeon 6975P-C).", "r²SCAN+SOC single point with band energies (48 atoms, 18 k-points, with a search for the band edges over many further k-points): 84 s on 16 vCPUs (AMD EPYC).", "Together these used 44 vCPU-minutes."]}}